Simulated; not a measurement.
{"formula": "LuGaO3", "space_group": "P6_3/mmc", "property": "Seebeck coefficient against doping and temperature", "of": {"carriers": "electrons"}, "method": {"name": "Boltzmann equation at a constant relaxation time, on HSE06's bands with spin–orbit coupling, as our own script fitted them to its levels and r²SCAN's", "program": "The DFT code and BoltzTraP2 26.3.1", "known_error": "In our only tests with gaps over 1 eV in r²SCAN, on three oxides and TiCoSb, whose gaps reach 2.2 eV, it fell short of all 14 measured coefficients, typically by a third."}, "notes": ["BoltzTraP2 interpolated the bands from 86 k-points that symmetry leaves distinct, and misses further points near the edges by about 3 meV.", "Each mass is that of one parabolic band with as many electrons and the same conductivity or Seebeck coefficient.", "The values without an axis are for grains of all orientations side by side.", "While one sign of carrier conducts, the coefficient depends on how the relaxation time changes with energy, and not on its length. The second set of values has scattering in proportion to the density of states, which in doped crystals missed measurements by more, nearly always falling short, and sometimes had the wrong sign.", "The highest power factor is sought among the dopings of 10¹⁷ to 10²¹ per cm³ that give the coefficient the carriers' own sign, and leave the Fermi level within 0.5 eV of the gap.", "Doping only moves the Fermi level in the static crystal's bands, which is crude at 10²¹ per cm³. Phonon drag and polarons are left out, and whether the crystal can be so doped or so heated isn't calculated.", "The remaining notes are on the crystal's structure and ground state.", "Another structure of this formula, one from the Materials Project in space group P6_3cm, lies 23 meV per atom below the crystal.", "The gap in r²SCAN is typically 20 to 30% too narrow, by our tests."], "caution": "Some of these results are doubtful; see the notes after them.", "structure": {"cell": {"a": 3.432, "c": 11.675}, "sites": [["Lu", "2a", 0, 0, 0], ["Ga", "2c", "1/3", "2/3", 0.25], ["O", "2b", 0, 0, 0.25], ["O", "4f", "1/3", "2/3", 0.087]], "relaxed_in": "r²SCAN", "starting_structure": "a calculated one from the Alexandria database"}, "values": {"net_doping_per_cm3": [1e+18, 1e+19, 1e+20, 1e+21], "seebeck_coefficient_microvolt_per_K": {"300 K": [-355, -169, -50, null], "600 K": [-445, -252, -96, null], "900 K": [-501, -306, -134, null]}, "seebeck_coefficient_with_scattering_by_density_of_states_microvolt_per_K": {"300 K": [-307, -130, -28, null], "600 K": [-395, -204, -62, null], "900 K": [-448, -254, -92, null]}, "seebeck_coefficient_by_axis_microvolt_per_K": {"a": {"300 K": [-355, -170, -51, null], "600 K": [-447, -254, -96, null], "900 K": [-502, -307, -133, null]}, "c": {"300 K": [-356, -168, -48, null], "600 K": [-442, -248, -98, null], "900 K": [-499, -304, -136, null]}}, "conductivity_over_relaxation_time_1e18_per_ohm_m_s": {"300 K": [0.081, 0.8, 7.2, null], "600 K": [0.078, 0.77, 7.2, null], "900 K": [0.075, 0.75, 7.1, null]}, "conductivity_over_relaxation_time_by_axis_1e18_per_ohm_m_s": {"a": {"300 K": [0.083, 0.82, 7.7, null], "600 K": [0.08, 0.8, 7.6, null], "900 K": [0.078, 0.77, 7.4, null]}, "c": {"300 K": [0.078, 0.77, 6.3, null], "600 K": [0.073, 0.72, 6.4, null], "900 K": [0.07, 0.69, 6.5, null]}}, "fermi_level_above_the_conduction_band_bottom_eV": {"300 K": [-0.04, 0.04, 0.21, null], "600 K": [-0.14, -0.01, 0.2, null], "900 K": [-0.26, -0.07, 0.19, null]}, "conductivity_mass_in_electron_masses": {"300 K": [0.35, 0.35, 0.39, null], "600 K": [0.36, 0.37, 0.39, null], "900 K": [0.38, 0.38, 0.4, null]}, "seebeck_mass_in_electron_masses": {"300 K": [0.34, 0.34, 0.36, null], "600 K": [0.34, 0.35, 0.37, null], "900 K": [0.35, 0.36, 0.37, null]}, "highest_power_factor_over_relaxation_time_1e10_W_per_m_K2_s": {"300 K": 2.4, "600 K": 6.7, "900 K": 13}, "doping_at_that_power_factor_per_cm3": {"300 K": 2e+19, "600 K": 6e+19, "900 K": 1e+20}, "seebeck_coefficient_at_that_power_factor_microvolt_per_K": {"300 K": -137, "600 K": -120, "900 K": -124}, "gap_of_these_bands_eV": 4.23}, "ground_state": {"method": "r²SCAN", "program": "dft", "energy_above_hull_meV_per_atom": 36, "magnetic_order": "none"}, "notes_on_the_results": {"notes": ["The bands are r²SCAN's, corrected by a fit to HSE06's own levels at 52 k-points. Near the edges the fit misses a point that is left out of it by about 19 meV, on average.", "The bands have a gap of 4.23 eV, against a gap of 2.95 eV in r²SCAN with spin–orbit coupling.", "Within 0.3 eV of their bottom, the conduction bands have minima at Γ (one valley).", "A null Seebeck coefficient at one doping is where the Fermi level would lie over 0.5 eV beyond the gap, which wasn't calculated."]}, "run_times": {"this_property": ["r²SCAN+SOC single point with band energies, 2 runs (10 atoms, 98 k-points): 12 s (bands at 48 k-points) and 12 s (bands at 61 k-points) on 16 vCPUs (AMD EPYC).", "r²SCAN+SOC single point with band energies, 3 runs (10 atoms, 98 k-points): from 17 s (bands at 3 k-points) to 20 s (bands at 14 k-points) on 4 vCPUs (AMD EPYC), summing to 55 s.", "Gaussian-process model of a hybrid's correction to the bands, 4 runs: 1 to 2 s each on 4 vCPUs (AMD EPYC), summing to 7 s.", "HSE06+SOC single point with band energies, 3 runs (10 atoms, 50 k-points, light settings): from 75 s (bands at 18 k-points) to 81 s (bands at 12 k-points) on 16 vCPUs (AMD EPYC), summing to 3.9 min.", "BoltzTraP2, band interpolation and Boltzmann transport (10 atoms, 8 bands, 86 irreducible k-points): 6 s on 4 vCPUs (AMD EPYC).", "BoltzTraP2, band interpolation and search for valleys (10 atoms, 8 bands, 86 irreducible k-points): 3 s on 4 vCPUs (AMD EPYC).", "Together these used 74 vCPU-minutes."]}}